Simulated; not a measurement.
{"molecule": "Te(vinyl)", "what": "The cross section and rate for the ionisation of vinyltellurium by electrons, with its polarisability, in the gas", "formula": "C2H3Te", "ligands": {"vinyl": "vinyl"}, "about": "Each species is calculated as one molecule in vacuum, in its lowest form found. Molecules are chosen to fill series, and some have never been made.", "series": ["The ions of M(vinyl), in the gas", "The ions of TeX, in the gas"], "method": {"structure": "The lowest form found of the neutral, a doublet, from starts that the learned potential OrbMol-v2 proposed. It was relaxed in ωB97X-D3(BJ), in PySCF.", "cross_section": "The binary-encounter-Bethe (BEB) model of Kim and Rudd (Phys. Rev. A 50, 3954), a formula with no fitted constant, on the binding and kinetic energies of Hartree–Fock orbitals from PySCF 2.15.1. Those are in def2-TZVP. The level with the largest share (93%) of the orbital that ωB97X-D3(BJ)'s ion lacks is moved to ωB97M-V's vertical ionisation energy, as is any that lies above that, and the others keep Hartree–Fock's energies, which are often too deep. The rates depend strongly on those levels, so they're rougher than the peak. It's the total over all the ions that a collision gives, but leaves out excitation followed by autoionisation. Orbitals of like energies are listed together. Atoms beyond Ne have that basis uncontracted, and SBKJC core potentials, after Huo and Kim (Chem. Phys. Lett. 319, 576). Ionisation from those cores is left out.", "on_G₀W₀'s_levels": "The same sum, on ωB97X-D3(BJ)'s orbitals in that basis, with their binding energies from PySCF's G₀W₀ (density-fitted, by analytic continuation), and with no level moved. Each estimates a band of the photoelectron spectrum, without spin–orbit coupling, though beyond about 20 eV a real band often breaks up into satellites. Levels that DFT puts deeper than 40 eV only keep DFT's energies, and are marked so. A level's make-up is Löwdin's, in the free atoms' orbitals. Each spin has levels of its own, which only roughly stand for the ion's multiplets.", "dipole_and_polarisability": "ωB97M-V without its VV10 term, in PySCF, with all electrons in x2c-TZVPPall and diffuse functions. The polarisability is the electronic part alone, from the dipole in small static fields."}, "checks_against_measurements": ["On 13 measured peak cross sections of main-group molecules (etchants, CO2 and halides of Si, Ga, Ge and Sn), BEB on Hartree–Fock's levels is off by a mean of 1.54 Å² (20.6%), and it misses the limits that were set beforehand (20% in values, 50% in their differences, and 85% of those with the right sign). Its mean signed error is -9.8%, and its largest is 3.71 Å². Its differences between related molecules are 38% off, and 10 of the 11 that are clearly not zero have the right sign. On those 13, BEB on G₀W₀'s levels is off by 22.7%, and misses the limits too. On 7 more (alcohols, oxides of nitrogen and C2H2), which are too few to judge, the two are off by 12.5% and 20.6%, or 16.1% and 19.5% with a rough value for SiMe4.", "The rates, and the cross sections away from the peak, aren't checked.", "On 240 measured photoelectron bands up to 20 eV, of 50 small closed-shell molecules with no metal (matched in order), G₀W₀ is off by a mean of 0.24 eV (1.6%) and at most 1.0 eV, which passes the limit of 3% that was set beforehand. On 58 measured first bands of closed shells, many with heavy atoms, G₀W₀ is off by a mean of 0.15 eV (1.3%) and at most 0.5 eV, which passes the limit of 3% that was set beforehand. Radicals' aren't checked.", "On 16 measured polarisabilities (of hydrides, halides, three metallocenes and OsO4), ωB97M-V is off by a mean of 0.31 Å³ (3.6%), which passes the limit of 6% that was set beforehand, as do its trends. It had no case like this one, so this counts as unchecked."], "vertical_ionisation_energy_eV": {"ωB97M-V": 8.29, "PBE0-D3(BJ)": 8.23, "r²SCAN-D4": 8.2, "B2GP-PLYP-D3(BJ)": 8.21, "CCSD(T)": 8.28}, "Hartree–Fock_orbitals_[binding_eV,kinetic_eV,electrons]": [[8.0, 12.0, 1, "moved to the ionisation energy"], [8.4, 12.2, 1], [9.5, 16.9, 1], [11.3, 25.4, 1], [11.8, 23.2, 3], [15.6, 29.5, 2], [17.3, 28.8, 2], [19.6, 20.1, 1], [20.4, 26.1, 1], [22.3, 28.1, 1], [23.2, 20.2, 1], [28.8, 39.6, 2], [306.2, 435.9, 4]], "BEB_cross_section_Å²": {"10 eV": 0.608, "12 eV": 1.52, "15 eV": 3.17, "20 eV": 5.38, "30 eV": 8.21, "50 eV": 10.0, "70 eV": 10.0, "100 eV": 9.31, "200 eV": 6.93, "500 eV": 3.88, "1000 eV": 2.31}, "its_peak": {"eV": 59, "Å²": 10.1}, "BEB_rate_coefficient_for_Maxwellian_electrons_m³_per_s": {"kT = 2 eV": {"value": 7.6e-16, "with_the_methods'_highest_and_lowest_ionisation_energies": [7.6e-16, 7.8e-16]}, "kT = 3 eV": {"value": 4.5e-15, "with_the_methods'_highest_and_lowest_ionisation_energies": [4.5e-15, 4.6e-15]}, "kT = 5 eV": {"value": 2.2e-14, "with_the_methods'_highest_and_lowest_ionisation_energies": [2.2e-14, 2.2e-14]}, "kT = 10 eV": {"value": 9e-14, "with_the_methods'_highest_and_lowest_ionisation_energies": [9e-14, 9.1e-14]}}, "on_G₀W₀'s_levels": {"G₀W₀_levels_[binding_eV,kinetic_eV,electrons,make-up]": [[8.0, 12.4, 1, "98% Te 5p"], [8.4, 12.6, 1, "98% Te 5p"], [8.9, 17.1, 1, "78% Te 5p, 22% C 2p"], [10.9, 25.9, 1, "92% C 2p"], [11.4, 24.3, 3, "52% C 2p, 30% Te 5p"], [14.6, 30.9, 2, "57% C 2p, 29% H 1s"], [16.0, 28.5, 2, "62% C 2p, 25% H 1s"], [18.0, 24.9, 1, "35% C 2p, 29% Te 5s"], [18.4, 28.4, 1, "32% C 2p, 25% H 1s"], [20.0, 23.8, 1, "37% Te 5s, 26% C 2p"], [20.4, 20.0, 1, "52% Te 5s, 23% C 2p"], [24.7, 39.5, 2, "65% C 2s"], [280.3, 435.5, 4, "99% C 1s", "DFT's"]], "BEB_cross_section_Å²": {"10 eV": 0.778, "12 eV": 1.84, "15 eV": 3.58, "20 eV": 6.04, "30 eV": 9.13, "50 eV": 11.0, "70 eV": 10.9, "100 eV": 10.1, "200 eV": 7.48, "500 eV": 4.17, "1000 eV": 2.48}, "its_peak": {"eV": 58, "Å²": 11.0}, "BEB_rate_coefficient_for_Maxwellian_electrons_m³_per_s": {"kT = 2 eV": 9.1e-16, "kT = 3 eV": 5.2e-15, "kT = 5 eV": 2.5e-14, "kT = 10 eV": 1e-13}, "agreement": "Its first level, at 8.02 eV, is 2% below ωB97M-V's vertical ionisation energy without its spin–orbit shift. Its peak is 9% above that on Hartree–Fock's levels, and its rate at kT = 3 eV is 16% above theirs."}, "in_ωB97M-V": {"dipole_moment_D": 1.39, "mean_polarisability_Å³": 10.1}, "atoms_in_ωB97X-D3(BJ)_Å": "Te 0.000 0.000 0.000; C -1.181 -0.334 -2.736; C -0.618 0.539 -1.900; H -1.500 -0.033 -3.732; H -1.340 -1.369 -2.454; H -0.469 1.571 -2.201", "run_times": ["ωB97X-D3(BJ) relaxations of a neutral species, with its vibrations, and its single points in four functionals and with spin–orbit coupling, and its ions at that structure, its Hartree–Fock orbitals and its dipole in small fields, in PySCF (6 atoms): 339 s on 4 vCPUs (AMD EPYC).", "ωB97X-D3(BJ) single points of a neutral and its cation, with the neutral's Hartree–Fock orbitals and G0W0 levels, in PySCF (6 atoms): 29 s on 4 vCPUs (AMD EPYC)."]}